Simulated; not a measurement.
{"formula": "Ba3SiO5", "space_group": "P-43m", "property": "large polarons", "method": {"name": "r²SCAN, by Fröhlich's model and Feynman's solution of it, from the band masses, the Born charges and the vibrations at Γ", "program": "dft", "known_error": "In our tests on six simple semiconductors and halides, the electrons' coupling lay within 20% of the value that follows from measurements in five (listed by Devreese, arXiv:cond-mat/0004497) and was half of it in CuCl (whose measured phonon we took from memory), and holes, edges of d or f bands and compounds of Pb, Bi or Po weren't tested."}, "notes": ["Masses are in electron masses, at the polar phonons' energy from each band edge, and α is the Fröhlich coupling. The model leaves out short-range forces, which can trap a carrier whatever its α.", "The remaining notes are on the crystal's structure and ground state.", "The gap in r²SCAN is typically 20 to 30% too narrow, by our tests."], "caution": "Some of these results are doubtful; see the notes after them.", "values": {"electron_frohlich_coupling": 2.66, "electron_polaron_binding_meV": 133, "electron_polaron_mass_m_e": 0.75, "hole_frohlich_coupling": 5.93, "hole_polaron_binding_meV": null, "hole_polaron_mass_m_e": null, "mean_longitudinal_polar_phonon_meV": 48}, "structure": {"cell": {"a": 5.488}, "sites": [["Ba", "3c", 0, 0.5, 0.5], ["Si", "1a", 0, 0, 0], ["O", "1b", 0.5, 0.5, 0.5], ["O", "4e", 0.173, 0.173, 0.173]], "relaxed_in": "r²SCAN", "starting_structure": "a calculated one from the Open Quantum Materials Database"}, "ground_state": {"method": "r²SCAN", "program": "dft", "energy_above_hull_meV_per_atom": 89, "magnetic_order": "none"}, "notes_on_the_results": {"notes": ["ε∞ is 3.31 and ε₀ is 14.8, and 1/ε∞ − 1/ε₀, as a mean over directions, is 0.234. The longitudinal polar modes that screen most lie between 39 and 113 meV.", "Electrons, at Γ: the conductivity mass is 0.44, and α uses ⟨√m⟩² = 0.44. Summed over the polar modes, α is 2.66, and with a mean phonon of 48 meV the length √(ħ/2mω) is 13.4 Å. The polaron is bound by 133 meV, and its mass is 0.75.", "Holes, at Γ: the conductivity mass is 1.4, and α uses ⟨√m⟩² = 2.2, over 3 bands. Summed over the polar modes, α is 5.93, and with a mean phonon of 48 meV the length √(ħ/2mω) is 6.0 Å. The polaron is bound by 320 meV, and its mass is 34. With the band's anisotropy, the coupling is taken to add to the polaron's mass as α = 7.67 would in a round band. The bands' mixing, which is left out, would make the polaron heavier. By direction and band, the masses run from about 0.38 to 16 or more, so one mass stands for them only roughly. The polaron's binding and mass count as no value, since so strongly coupled a carrier may well trap itself and hop, which a large polaron's model doesn't describe.", "The remaining notes are on the crystal's structure and ground state.", "The crystal lies 89 meV per atom above another structure of this formula, a measured one (COD 2106454) in space group I4/mcm."]}, "run_times": {"this_property": ["r²SCAN DFPT Γ-point phonons, permittivity and Born charges with their ground state (9 atoms, 54 k-points, further k-points of its own for the field's response): 43 s on 4 vCPUs (AMD EPYC).", "r²SCAN single point with band energies (9 atoms, 54 k-points, bands at 49 k-points): 12 s on 4 vCPUs (AMD EPYC).", "Together these used 3.7 vCPU-minutes."]}}